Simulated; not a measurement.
{"formula": "HoRhSi", "space_group": "Pnma", "property": "relaxed structure and formation energy", "method": {"name": "r²SCAN", "program": "our DFT code", "known_error": "On compounds of trivalent lanthanides with 4f in the core in our tests, it missed measured volumes by 1.5% and five formation enthalpies by 0.1 eV per atom on average. Its competing phases and elements may have used one too. Put on one zero, their energies agreed within 0.13 meV per atom in nine of ten, but about one magnetic run in fifty ended in another state."}, "notes": ["A learned potential took the relaxation's first steps, and DFT finished it. No distortion of lower symmetry was looked for, except any that an order of spins or orbitals brings, so the crystal may be unstable against one.", "The hull is built from a list of measured and predicted phases of these elements, in the same method. Most of those were relaxed by a learned potential and then loosely by DFT, which in a few left the potential's cell as it was.", "The states at the Fermi level are averaged over about 0.1 eV.", "The formation energy is relative to hcp Ho (taken without spin, though weak 5d moments would lower it by about 20 meV per atom), fcc Rh and diamond Si.", "Ho is calculated as trivalent, with its 4f electrons held in the core, so their moment and levels are left out. Its PAW file is pslibrary's, regenerated with an added f projector that was set by agreement with VASP.", "Holding 4f in the core leaves false steps in formation energy from one lanthanide to the next. The energy above the hull mostly cancels these steps. A frozen 4f shell overstates the lanthanides' contraction. In our r²SCAN tests against measured cells, insulators' volumes were typically 2% too large with Pr or Nd and 1 to 2% too small with Dy to Tm, against 0.5% too large with Y, La or Lu."], "structure": {"cell": {"a": 6.851, "b": 4.219, "c": 7.329}, "sites": [["Ho", "4c", 0.0015, 0.25, 0.1905], ["Rh", "4c", 0.3474, 0.25, 0.9317], ["Si", "4c", 0.2038, 0.25, 0.6046]], "relaxed_in": "r²SCAN", "before_relaxation": {"source": "a calculated one from the Materials Project", "space_group": "Pnma", "cell": {"a": 6.85, "b": 4.22, "c": 7.342}, "sites": [["Ho", "4c", 0.0017, 0.25, 0.1902], ["Rh", "4c", 0.3471, 0.25, 0.9321], ["Si", "4c", 0.2039, 0.25, 0.6048]]}}, "values": {"formation_energy_eV_per_atom": -1.144, "energy_above_hull_meV_per_atom": 0, "band_gap_eV": 0.0, "states_at_fermi_level_per_eV_per_atom": 0.41, "unenhanced_sommerfeld_coefficient_mJ_per_K2_per_mol_of_atoms": 0.97, "density_g_per_cm3": 9.28, "volume_Å3_per_atom": 17.65, "magnetic_order_without_4f_moments": "none", "dimensions_of_bonding": 3, "is_polar": false, "nearest_neighbours_Å": {"Rh–Si": 2.46, "Ho–Rh": 2.94}, "neighbours": {"Ho": "6 Rh at 2.94 to 3.31 Å, 6 Si at 2.95 to 3.34 Å and 4 Ho (2 at 3.50 and 2 at 3.53 Å)", "Rh": "4 Si (1 at 2.46, 2 at 2.49 and 1 at 2.59 Å), 6 Ho at 2.94 to 3.31 Å and 2 Rh at 3.13 Å", "Si": "4 Rh (1 at 2.46, 2 at 2.49 and 1 at 2.59 Å) and 5 Ho (2 at 2.95, 1 at 2.97 and 2 at 2.99 Å) [1 more Ho at 3.34 Å]"}, "shortest_distances_of_other_pairs_Å": {"Si–Si": 3.82}, "lowest_mixture_of_other_formulas": [{"formula": "Ho4Rh4Si3", "space_group": "C2/c", "share_of_atoms": 0.524, "formation_energy_eV_per_atom": -1.13, "structure_is_by_analogy": true}, {"formula": "Ho2RhSi2", "space_group": "C2/m", "share_of_atoms": 0.238, "formation_energy_eV_per_atom": -1.053, "structure_is_by_analogy": true}, {"formula": "HoRh2Si2", "space_group": "I4/mmm", "share_of_atoms": 0.238, "formation_energy_eV_per_atom": -1.2, "structure_is_from": "the Materials Project"}], "energy_above_that_mixture_meV_per_atom": -15}, "measured": ["The measured magnetic order is antiferromagnetic, in a collinear pattern, at 1.5 K, by neutron diffraction (quoted by Szytuła, “Magnetic phase transitions in the rare earth intermetallic compounds”). The calculation holds the 4f electrons of Ho in the core, and so leaves out their moments.", "The measured Néel temperature is 8.5 K, by neutron diffraction and magnetometry (Gondek et al., Physica Status Solidi (a), 2003). The calculation holds the 4f electrons of Ho in the core, and so leaves out their moments.", "A real order can be non-collinear, or repeat over a longer distance than any of the few arrangements that are calculated."], "notes_on_the_results": {"notes": ["Learned potentials relaxed some other structures of this formula and put them higher, and DFT didn't calculate them. The nearest are in space groups P2_13 and P-62m, and are estimated to lie about 125 and 130 meV per atom higher.", "The relaxed crystal is itself among the listed phases, one from the Materials Project, and the Materials Project or the COD lists a sample in its space group.", "No lower state came from starting with parallel or opposed spins."]}, "run_times": {"relaxation_and_ground_state": ["The learned potential PET-OMat, first guess at the structure, which DFT may not use (12 atoms): 15 s on 4 vCPUs (AMD EPYC).", "Our DFT code, r²SCAN single point, 9 runs (12 atoms): from 9 s (192 k-points, light settings) to 29 s (160 k-points, spin-polarised, light settings) on 4 vCPUs (AMD EPYC), summing to 2.7 min.", "Our DFT code, r²SCAN single point, 3 runs (spin-polarised, light settings): from 9 s (12 atoms, 160 k-points) to 18 s (24 atoms, 96 k-points) on 16 vCPUs (AMD EPYC), summing to 45 s.", "Our DFT code, r²SCAN relaxation (12 atoms, 200 k-points, 6 steps): 21 s on 16 vCPUs (AMD EPYC).", "Our DFT code, r²SCAN single point with band energies (12 atoms, 224 k-points, bands at 204 k-points): 11 s on 16 vCPUs (AMD EPYC).", "Together these used 32 vCPU-minutes."]}}